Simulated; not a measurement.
{"formula": "Rb2NaUBr6", "space_group": "P2_1/c", "property": "relaxed structure and formation energy", "method": {"name": "r²SCAN+U (U = 1 eV on uranium)", "program": "dft", "known_error": "On oxides and halides of Ce and uranium in our tests, it missed measured formation enthalpies by 0.04 eV per atom on average."}, "notes": ["A learned potential took the relaxation's first steps, and DFT finished it. No distortion of lower symmetry was looked for, except any that an order of spins or orbitals brings, so the crystal may be unstable against one.", "The values with spin–orbit coupling rest on a further run, with no atom moved and the spins started along c. All the others leave it out.", "The hull is built from a list of measured and predicted phases of these elements, in the same method. Most of those were relaxed by a learned potential and then loosely by DFT, which in a few left the potential's cell as it was.", "The energies of the metals with a U, and of O₂, F₂ and Cl₂, each have a shift that is fitted to measured formation enthalpies.", "A label such as Br1 counts that element's sites, in the structure's order.", "The formation energy is relative to bcc Rb, bcc Na, uranium's fitted energy and solid Br₂.", "Our list of phases has no other structure of this formula, so none was compared.", "The moments on uranium are the spins alone, without the orbital moment, which opposes the spin and is usually as large or larger. The real moments on uranium, and their order, may be quite different, or they may vanish.", "Uranium has no stable isotope, so this crystal is radioactive.", "The formation energy isn't corrected for spin–orbit coupling.", "In our tests on UO₂, CeO₂ and CeF₃, the gap in r²SCAN+U was about 1 to 3 eV too narrow (against the measured gaps in Chen and Kaltsoyannis, J. Phys. Chem. C 126, 11426, 2022; Lukens et al., Chemical Science, 2023; and Itoh et al., Journal of Luminescence, 2009).", "With spin–orbit coupling a gap in r²SCAN+U is usually too narrow, so it needn't be nearer the real one than the gap without.", "r²SCAN+U can choose the wrong magnetic order, or give one to a crystal that really has none."], "caution": "Some of these results are doubtful; see the notes after them.", "values": {"formation_energy_eV_per_atom": -1.913, "energy_above_hull_meV_per_atom": 15, "band_gap_eV": 2.63, "gap_is_direct": true, "least_direct_gap_eV": 2.63, "density_g_per_cm3": 4.15, "volume_Å3_per_atom": 36.47, "magnetic_order": "ferromagnetic", "kind_of_order_is_decided_in_this_method": false, "net_moment_μB_per_formula_unit": 3.0, "band_gap_with_spin_orbit_eV": 2.41, "dimensions_of_bonding": 3, "is_polar": false, "nearest_neighbours_Å": {"U–Br": 2.91, "Na–Br": 2.93, "Rb–Br": 3.46}, "neighbours": {"Rb": "8 Br at 3.46 to 3.93 Å [1 more Br at 4.52 Å]", "Na": "6 Br (2 at 2.93, 2 at 2.97 and 2 at 2.99 Å) [NaBr₆ octahedron]", "U": "6 Br (2 at 2.91, 2 at 2.92 and 2 at 2.93 Å) [UBr₆ octahedron]", "Br1": "1 U at 2.92 Å, 1 Na at 2.99 Å and 3 Rb (1 at 3.47, 1 at 3.69 and 1 at 3.88 Å)", "Br2": "1 U at 2.93 Å, 1 Na at 2.97 Å and 3 Rb (1 at 3.49, 1 at 3.70 and 1 at 3.93 Å)", "Br3": "1 U at 2.91 Å, 1 Na at 2.93 Å and 2 Rb at 3.46 and 3.48 Å"}, "lowest_mixture_of_other_formulas": [{"formula": "Rb2UBr5", "space_group": "Pnma", "share_of_atoms": 0.8, "formation_energy_eV_per_atom": -1.958, "structure_is_from": "the Materials Project"}, {"formula": "NaBr", "space_group": "Fm-3m", "share_of_atoms": 0.2, "formation_energy_eV_per_atom": -1.807, "structure_is_from": "the Materials Project"}], "energy_above_that_mixture_meV_per_atom": 15}, "structure": {"cell": {"a": 7.832, "b": 8.245, "c": 13.675, "beta": 124.31}, "sites": [["Rb", "4e", 0.2249, 0.0723, 0.7487], ["Na", "2a", 0, 0, 0], ["U", "2d", 0.5, 0, 0.5], ["Br", "4e", 0.1506, 0.1963, 0.4533], ["Br", "4e", 0.261, 0.7031, 0.4536], ["Br", "4e", 0.3425, 0.0209, 0.25]], "relaxed_in": "r²SCAN+U (U = 1 eV on uranium)", "before_relaxation": {"source": "a calculated one from the Alexandria database", "space_group": "P2_1/c", "cell": {"a": 7.963, "b": 8.308, "c": 13.87, "beta": 124.65}, "sites": [["Rb", "4e", 0.2284, 0.0669, 0.7489], ["Na", "2a", 0, 0, 0], ["U", "2d", 0.5, 0, 0.5], ["Br", "4e", 0.1581, 0.197, 0.4538], ["Br", "4e", 0.26, 0.7084, 0.4535], ["Br", "4e", 0.344, 0.0227, 0.253]]}}, "notes_on_the_results": {"notes": ["Through its 6 Br, Na shares corners with 6 U. Through its 6 Br, U shares corners with 6 Na. That count leaves out Rb.", "The magnetic order is undecided, since the lowest states are too close to rank with confidence. The spins lie 7.8 Å or more apart and hardly couple, so they would be paramagnetic at all but the lowest temperatures.", "Occupations of the f shells' natural orbitals, out of 1 for each spin, with U = 1 eV on uranium: U, majority 1.00 × 3, 0.04 × 3, 0.00 and minority 0.04, 0.03 × 2, 0.01 × 3, 0.00. These 5f orbitals are found without spin–orbit coupling, which would mix them, so the real states are combinations of them.", "The electrons with a U may settle in several states, and this is the lowest that a search found in this cell.", "The band gap is direct, at the zone-boundary point k = (0.5, 0, 0). Both edges of the gap belong to the majority spin. Here k is in the reciprocal axes of the conventional cell."]}, "run_times": {"relaxation_and_ground_state": ["The learned potential PET-OMat, first guess at the structure, which DFT may not use (20 atoms): 10 s on 4 vCPUs (AMD EPYC).", "r²SCAN+U single point, 7 runs (spin-polarised): from 12 s (20 atoms, 18 k-points, light settings) to 2.3 min (20 atoms, 18 k-points) on 16 vCPUs, summing to 5.0 min.", "r²SCAN+U single point, 5 runs (20 atoms, 8 k-points, light settings): from 46 s to 63 s (both of those: spin-polarised) on 4 vCPUs (Intel Xeon), summing to 4.7 min.", "r²SCAN+U search for the lowest filling of the orbitals, 2 runs (20 atoms, 4 k-points, spin-polarised, light settings): 50 s to 3.9 min each on 4 vCPUs (Intel Xeon).", "r²SCAN+U relaxation, 5 runs (spin-polarised): from 86 s (20 atoms, 60 k-points, 2 steps) to 8.2 min (40 atoms, 36 k-points, 2 steps) on 16 vCPUs, summing to 20 min.", "r²SCAN+U single point with band energies, 4 runs (20 atoms, spin-polarised): from 19 s (8 k-points, bands at 14 k-points) to 1.7 min (72 k-points, bands at 10 k-points) on 16 vCPUs, summing to 3.9 min.", "r²SCAN+U+SOC single point with band energies, 2 runs (20 atoms, 8 k-points): 5.1 min (bands at 14 k-points) and 42 min (with a search for the band edges over many further k-points) on 16 vCPUs (Intel Xeon).", "Together these used 21 vCPU-hours."]}}